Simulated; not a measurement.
{"formula": "C12H16AuNS", "space_group": "P-1", "property": "electric field gradients and quadrupole couplings", "method": {"name": "r²SCAN+rVV10", "program": "dft", "known_error": "These runs use's own PAW data, which differ from the ground state's."}, "notes": ["The gradients are for atoms at rest. Vzz is the tensor's principal value of largest size. A coupling is the size of eQVzz/h, for the isotope's tabulated quadrupole moment Q (Stone, IAEA, INDC(NDS)-0833, 2021). A site's number counts its element's sites in the structure's order.", "Spin–orbit coupling is left out, which can move the gradients at and beside Au. In our tests it moved some heavy elements' by next to nothing, and Bi's in Bi₂Se₃ by over half.", "Our tests had no ²H, and no ¹⁴N in a molecule. Where water or a CH₃, NH₃ or NH₄ group turns, a measured coupling is an average, and can be far smaller.", "The remaining notes are on the crystal's structure and ground state.", "In a crystal of molecules, the gap in r²SCAN+rVV10 was typically 35 to 45% narrower than by G₀W₀ in our tests."], "caution": "Some of these results are doubtful; see the notes after them.", "values": {"sites": {"N": {"Vzz_1e21_V_per_m2": 0.74, "asymmetry": 0.1, "isotope": "14N", "quadrupole_coupling_size_MHz": 0.364, "highest_NQR_line_MHz": 0.282}, "H1": {"Vzz_1e21_V_per_m2": 2.74, "asymmetry": 0.07, "isotope": "2H", "quadrupole_coupling_size_MHz": 0.19, "highest_NQR_line_MHz": 0.146}, "H2": {"Vzz_1e21_V_per_m2": 2.61, "asymmetry": 0.03, "isotope": "2H", "quadrupole_coupling_size_MHz": 0.18, "highest_NQR_line_MHz": 0.137}, "H3": {"Vzz_1e21_V_per_m2": 2.61, "asymmetry": 0.05, "isotope": "2H", "quadrupole_coupling_size_MHz": 0.18, "highest_NQR_line_MHz": 0.137}, "H4": {"Vzz_1e21_V_per_m2": 2.8, "asymmetry": 0.07, "isotope": "2H", "quadrupole_coupling_size_MHz": 0.194, "highest_NQR_line_MHz": 0.149}, "H5": {"Vzz_1e21_V_per_m2": 2.59, "asymmetry": 0.02, "isotope": "2H", "quadrupole_coupling_size_MHz": 0.179, "highest_NQR_line_MHz": 0.135}, "H6": {"Vzz_1e21_V_per_m2": 2.58, "asymmetry": 0.04, "isotope": "2H", "quadrupole_coupling_size_MHz": 0.178, "highest_NQR_line_MHz": 0.136}, "H7": {"Vzz_1e21_V_per_m2": 2.78, "asymmetry": 0.06, "isotope": "2H", "quadrupole_coupling_size_MHz": 0.192, "highest_NQR_line_MHz": 0.147}, "H8": {"Vzz_1e21_V_per_m2": 2.71, "asymmetry": 0.03, "isotope": "2H", "quadrupole_coupling_size_MHz": 0.187, "highest_NQR_line_MHz": 0.142}, "H9": {"Vzz_1e21_V_per_m2": 2.81, "asymmetry": 0.07, "isotope": "2H", "quadrupole_coupling_size_MHz": 0.194, "highest_NQR_line_MHz": 0.149}, "H10": {"Vzz_1e21_V_per_m2": 2.67, "asymmetry": 0.01, "isotope": "2H", "quadrupole_coupling_size_MHz": 0.184, "highest_NQR_line_MHz": 0.139}, "H11": {"Vzz_1e21_V_per_m2": 2.57, "asymmetry": 0.03, "isotope": "2H", "quadrupole_coupling_size_MHz": 0.178, "highest_NQR_line_MHz": 0.134}, "H12": {"Vzz_1e21_V_per_m2": 2.42, "asymmetry": 0.08, "isotope": "2H", "quadrupole_coupling_size_MHz": 0.167, "highest_NQR_line_MHz": 0.129}, "H13": {"Vzz_1e21_V_per_m2": 2.79, "asymmetry": 0.06, "isotope": "2H", "quadrupole_coupling_size_MHz": 0.193, "highest_NQR_line_MHz": 0.147}, "H14": {"Vzz_1e21_V_per_m2": 2.5, "asymmetry": 0.09, "isotope": "2H", "quadrupole_coupling_size_MHz": 0.173, "highest_NQR_line_MHz": 0.134}, "H15": {"Vzz_1e21_V_per_m2": 2.69, "asymmetry": 0.02, "isotope": "2H", "quadrupole_coupling_size_MHz": 0.186, "highest_NQR_line_MHz": 0.14}, "H16": {"Vzz_1e21_V_per_m2": 2.59, "asymmetry": 0.03, "isotope": "2H", "quadrupole_coupling_size_MHz": 0.179, "highest_NQR_line_MHz": 0.136}, "Au": {"Vzz_1e21_V_per_m2": -76.9, "asymmetry": 0.19, "Vzz_axis": "towards a neighbouring C", "isotope": "197Au", "quadrupole_coupling_size_MHz": 1017, "highest_NQR_line_MHz": 512}, "C1": {"Vzz_1e21_V_per_m2": 3.27, "asymmetry": 0.11}, "C2": {"Vzz_1e21_V_per_m2": -5.46, "asymmetry": 0.04}, "C3": {"Vzz_1e21_V_per_m2": 2.44, "asymmetry": 0.28}, "C4": {"Vzz_1e21_V_per_m2": 2.73, "asymmetry": 0.21}, "C5": {"Vzz_1e21_V_per_m2": -0.62, "asymmetry": 0.53}, "C6": {"Vzz_1e21_V_per_m2": 1.21, "asymmetry": 0.45}, "C7": {"Vzz_1e21_V_per_m2": 0.34, "asymmetry": 0.07}, "C8": {"Vzz_1e21_V_per_m2": -0.55, "asymmetry": 0.85}, "C9": {"Vzz_1e21_V_per_m2": -2.82, "asymmetry": 0.62}, "C10": {"Vzz_1e21_V_per_m2": 4.59, "asymmetry": 0.15}, "C11": {"Vzz_1e21_V_per_m2": 3.26, "asymmetry": 0.15}, "C12": {"Vzz_1e21_V_per_m2": 2.7, "asymmetry": 0.19}, "S": {"Vzz_1e21_V_per_m2": 18.1, "asymmetry": 0.57, "isotope": "33S", "quadrupole_coupling_size_MHz": 30.4, "highest_NQR_line_MHz": 16.0}}}, "structure": {"cell": {"a": 5.335, "b": 7.363, "c": 16.533, "alpha": 88.42, "beta": 80.31, "gamma": 68.59}, "sites": [["N", "2i", 0.2365, 0.1731, 0.0618], ["H", "2i", 0.038, 0.1637, 0.7817], ["H", "2i", 0.0035, 0.2569, 0.3679], ["H", "2i", 0.0373, 0.1898, 0.2177], ["H", "2i", 0.1053, 0.8414, 0.4662], ["H", "2i", 0.1231, 0.4493, 0.3464], ["H", "2i", 0.1452, 0.3889, 0.1963], ["H", "2i", 0.2068, 0.058, 0.6363], ["H", "2i", 0.1972, 0.3354, 0.4844], ["H", "2i", 0.2391, 0.4737, 0.7248], ["H", "2i", 0.3806, 0.0932, 0.4464], ["H", "2i", 0.4378, 0.0247, 0.2868], ["H", "2i", 0.4766, -0.0303, 0.1303], ["H", "2i", 0.408, 0.3698, 0.5798], ["H", "2i", 0.4351, 0.8203, 0.8923], ["H", "2i", 0.5181, 0.2771, 0.4203], ["H", "2i", 0.4481, 0.7793, 0.7355], ["Au", "2i", 0.1913, 0.692, 0.0549], ["C", "2i", 0.0062, 0.8517, 0.3446], ["C", "2i", 0.0794, 0.224, 0.0175], ["C", "2i", 0.1009, 0.7923, 0.2624], ["C", "2i", 0.1806, 0.7951, 0.4021], ["C", "2i", 0.1889, 0.2923, 0.3562], ["C", "2i", 0.2168, 0.2316, 0.2055], ["C", "2i", 0.3296, 0.2466, 0.431], ["C", "2i", 0.369, 0.1824, 0.2778], ["C", "2i", 0.375, 0.6743, 0.2362], ["C", "2i", 0.395, 0.1289, 0.1257], ["C", "2i", 0.4526, 0.6768, 0.3765], ["C", "2i", 0.4514, 0.3828, 0.7053], ["S", "2i", 0.4743, 0.4079, 0.8661]], "relaxed_in": "r²SCAN+rVV10", "starting_structure": "a measured one from the Crystallography Open Database"}, "ground_state": {"method": "r²SCAN+rVV10", "program": "dft", "energy_above_hull_meV_per_atom": 153, "magnetic_order": "none"}, "notes_on_the_results": {"notes": ["By Löwdin's projections in the DFT code, Au's d orbitals hold 9.55 electrons, and dxy + dx²−y² − (dxz + dyz)/2 − dz² is +0.34, with z along the axis of Vzz. These counts move charge from anions to cations, so they compare only between sites with like neighbours, and to about 0.03 electron. A positive imbalance makes Vzz more positive, but uneven p orbitals, which aren't counted, often outweigh it.", "The gradient at Au is less sure than the known error says. Those of linear gold(I) were 11 to 38% too small, and those of square-planar gold(III) up to 1.9 mm/s off, most of all where the measured one is near zero.", "Where the asymmetry is near 1, Vzz's sign and axis say little.", "The remaining notes are on the crystal's structure and ground state.", "Its volume ends 8% smaller than in the measured structure from which it began. The calculation leaves out thermal and zero-point expansion."]}, "run_times": {"this_property": ["r²SCAN+rVV10 single point with electric field gradients (62 atoms, 80 k-points): 3.2 min on 4 vCPUs (Intel Xeon).", "r²SCAN+rVV10 single point (62 atoms, 80 k-points): 75 s on 16 vCPUs (Intel Xeon).", "Together these used 33 vCPU-minutes."]}}